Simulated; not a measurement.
{"formula": "TlAuSnTe2", "space_group": "P2/c", "property": "Bader charges", "method": {"name": "r²SCAN+rVV10, with Bader's analysis of the density", "program": "our DFT code", "known_error": "In our tests on over 100 crystals, our DFT code's and VASP's mean charges of an element differed by 0.01 e in the median, and by about 0.3 e at most, in perchlorates, where our DFT code's match a calculation with all the electrons."}, "notes": ["A Bader charge is not an oxidation state: in a salt it's usually smaller, and in an alloy it also counts how the atoms share the space.", "Our own script averages the atoms' charges, and gives any maximum of the density on a bond between two like atoms of a non-metal or metalloid to those atoms.", "Electrons between the atoms, as in an electride, count as an atom's unless the density has a maximum there.", "The values leave out spin–orbit coupling."], "structure": {"cell": {"a": 8.156, "b": 4.915, "c": 8.822, "beta": 113.31}, "sites": [["Tl", "2e", 0, 0.3019, 0.25], ["Au", "2b", 0.5, 0.5, 0], ["Sn", "2f", 0.5, 0.8382, 0.25], ["Te", "4g", 0.236, 0.2025, 1.0142]], "relaxed_in": "r²SCAN+rVV10", "starting_structure": "a calculated one from the Alexandria database"}, "values": {"mean_charges_e": {"Tl": 0.45, "Au": -0.42, "Sn": 0.77, "Te": -0.4}, "mean_basin_volumes_Å3": {"Tl": 31.4, "Au": 27.0, "Sn": 25.5, "Te": 39.3}}, "ground_state": {"method": "r²SCAN+rVV10", "program": "our DFT code", "energy_above_hull_meV_per_atom": 57, "magnetic_order": "none"}, "run_times": {"this_property": ["Our DFT code, r²SCAN+rVV10 single point with Bader charges (10 atoms, 270 k-points): 30 s on 16 vCPUs (Intel Xeon)."]}}